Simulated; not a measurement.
{"formula": "CoIrZn6", "space_group": "Pmm2", "property": "magnetic moments under pressure", "method": {"name": "r²SCAN, from cells of slightly less and more volume with the shape and atoms relaxed, at 0 K", "program": "dft", "known_error": "In our tests of r²SCAN on three strongly magnetic metals, the net moment's fall with pressure was within 12% of the measured one in two of them, but three times too small in YFe₂, and in 29 crystals whose d ln m/d ln V was 1 or more, another meta-GGA found no magnetic order in half, and typically differed by a factor of two in the rest."}, "notes": ["The values leave out spin–orbit coupling.", "The remaining notes are on the crystal's structure and ground state.", "r²SCAN puts the magnetic metals Cr, Fe and Co too low in energy beside many of their compounds, so one that has been made can seem unstable, most of all where that element is among its competing phases.", "r²SCAN can give a metal moments that are too large, or that the real one lacks, and can choose the wrong order."], "caution": "Some of these results are doubtful; see the notes after them.", "values": {"log_moment_slope_with_log_volume": 2.18, "hydrostatic_bulk_modulus_GPa": 133}, "structure": {"cell": {"a": 4.252, "b": 5.218, "c": 4.765}, "sites": [["Co", "1a", 0, 0, 0], ["Ir", "1d", 0.5, 0.5, 0.3219], ["Zn", "1b", 0, 0.5, 0.0049], ["Zn", "1c", 0.5, 0, 0.2922], ["Zn", "2g", 0, 0.2421, 0.4995], ["Zn", "2h", 0.5, 0.2504, 0.8173]], "relaxed_in": "r²SCAN", "starting_structure": "a calculated one from the Open Quantum Materials Database"}, "ground_state": {"method": "r²SCAN", "program": "dft", "energy_above_hull_meV_per_atom": 66, "magnetic_order": "antiferromagnetic"}, "notes_on_the_results": {"notes": ["With 2% less and more volume (steps of 0.02 in ln V), and the shape and atoms relaxed, in the same magnetic order, the pressure changes by +2.81 and −2.52 GPa, which is a bulk modulus of 133 GPa. Each 1% of volume changes a by 0.34%, b by 0.30% and c by 0.36%.", "The integral of the spin density's size, which is 0.23 μB per atom, changes by −4.59% when squeezed and by +4.12% when stretched, so d ln m/d ln V is 2.18.", "In this method a strain lowers the structure's energy, so it is mechanically unstable, and these results are for it with its symmetry kept."]}, "run_times": {"this_property": ["r²SCAN relaxation in a fixed cell, 8 runs (16 atoms, 448 k-points, spin-polarised): from 51 s (2 steps) to 3.4 min (4 steps) on 16 vCPUs, summing to 14 min."]}}